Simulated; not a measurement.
{"formula": "Rb2SnI2Br4", "space_group": "I4/mmm", "property": "effective masses", "method": {"name": "r²SCAN+rVV10 without spin–orbit coupling or phonons, as the bare bands' conductivity masses, averaged over each edge's carriers at 300 K", "program": "The DFT code and BoltzTraP2 26.3.1", "known_error": "In our tests against HSE06 with spin–orbit coupling, r²SCAN's mean masses were 8% off for the electrons of 12 semiconductors and 13% off for the holes of nine, which were mostly too light."}, "notes": ["A carrier's mass is the harmonic mean over directions.", "The distance to the next band is the least at one k-point, among the states within 0.1 eV of the edge.", "Spin–orbit coupling on its heavy atoms can change the masses markedly.", "Spin–orbit coupling splits a degenerate valence top, and can make the holes' density-of-states mass lighter.", "The remaining notes are on the crystal's structure and ground state.", "With spin–orbit coupling a gap in r²SCAN+rVV10 is usually too narrow, so it needn't be nearer the real one than the gap without."], "caution": "The crystal's structure or ground state is in some doubt; see the notes after the results.", "values": {"electron_mass_mₑ": 0.31, "electron_masses_by_direction_mₑ": {"in the ab plane": 0.35, "along c": 0.25}, "electron_density_of_states_mass_mₑ": 0.3, "effective_density_of_conduction_states_at_300_K_per_cm3": 4.1e+18, "conduction_bottom_at": "Γ", "distance_to_the_next_conduction_band_eV": 3.77, "hole_mass_mₑ": 1.2, "hole_masses_by_direction_mₑ": {"in the ab plane": 1.9, "along c": 0.66}, "hole_density_of_states_mass_mₑ": 3.1, "effective_density_of_valence_states_at_300_K_per_cm3": 1.4e+20, "valence_top_at": "Γ", "distance_to_the_next_valence_band_eV": 0.0}, "structure": {"cell": {"a": 7.676, "c": 11.062}, "sites": [["Rb", "4d", 0, 0.5, 0.25], ["Sn", "2a", 0, 0, 0], ["I", "4e", 0, 0, 0.2562], ["Br", "8h", 0.2422, 0.2422, 0]], "relaxed_in": "r²SCAN+rVV10", "starting_structure": "a calculated one from the Alexandria database"}, "ground_state": {"method": "r²SCAN+rVV10", "program": "dft", "energy_above_hull_meV_per_atom": 13, "magnetic_order": "none"}, "notes_on_the_results": {"notes": ["Two bands meet at the valence top, to within 5 meV.", "The remaining notes are on the crystal's structure and ground state.", "At its size, the gap in r²SCAN+rVV10 is typically 20 to 40% too narrow, by our tests, and can be under half the real one."]}, "run_times": {"this_property": ["r²SCAN+rVV10 single point with band energies, 2 runs (9 atoms, 75 k-points): 19 s (bands at 27 k-points) and 23 s (bands at 32 k-points) on 4 vCPUs (Intel Xeon).", "r²SCAN+rVV10 single point with band energies, 4 runs (9 atoms, 75 k-points): from 9 s to 40 s (both of those: bands at 320 k-points) on 16 vCPUs (Intel Xeon), summing to 85 s.", "BoltzTraP2, band interpolation and Boltzmann transport (9 atoms, 5 bands, 418 irreducible k-points): 11 s on 4 vCPUs (AMD EPYC).", "Together these used 26 vCPU-minutes."]}}